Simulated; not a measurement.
{"material": "amorphous W₇₂Y₁₅N₁₃", "nominal_atomic_percent": {"N": 13.0, "W": 72.0, "Y": 15.0}, "how_its_cells_were_made": "The learned potential PET-MAD-S 1.6 cooled 6 melts of about 100 atoms (starting temperature 4500 K) at 99 K/ps, with its pressure corrected to DFT's, to 45% of their starting temperature, and then to 300 K in a few ps. VASP, in r²SCAN at one k-point, without spin, then relaxed each glass's atoms and volume at 0 K. Springs keep nitrogen atoms from pairing while a cell is hot, so a real melt might lose that nitrogen as gas. So fast a quench leaves more disorder than a real glass has, and the composition may really crystallise or unmix.", "caution": "Some of these results are doubtful; see the notes after them.", "cell": "Number 5 of 6. One cell's values scatter about the glass's.", "atoms_in_the_cell": {"N": 13, "W": 72, "Y": 15}, "structure": {"method": "A learned potential's quench, relaxed in r²SCAN by VASP.", "cubic_cell_side_angstrom": 12.05, "positions_angstrom": {"N": [[3.86, 10.77, 6.96], [8.96, 3.05, 8.66], [7.36, 0.34, 10.63], [6.81, 9.1, 2.18], [11.44, 4.83, 0.72], [0.95, 7.85, 1.52], [7.93, 5.83, 0.28], [2.52, 6.25, 10.2], [10.63, 5.64, 9.54], [0.09, 9.63, 6.16], [10.49, 9.78, 2.71], [5.37, 7.58, 10.71], [1.61, 0.39, 6.85]], "W": [[4.22, 10.76, 9.11], [8.16, 9.69, 5.39], [3.29, 1.21, 9.52], [5.38, 0.37, 11.08], [5.65, 9.3, 4.05], [0.24, 7.02, 3.14], [5.08, 2.06, 1.3], [7.54, 1.91, 12.03], [7.53, 2.76, 4.21], [1.96, 0.88, 4.96], [6.76, 5.27, 4.89], [7.02, 3.62, 9.0], [6.84, 10.71, 9.43], [10.95, 11.86, 10.05], [5.36, 8.32, 8.83], [3.22, 11.31, 0.05], [4.73, 1.34, 3.88], [7.15, 4.82, 2.2], [0.64, 0.32, 0.78], [10.21, 2.91, 5.02], [3.4, 8.02, 5.42], [4.18, 3.67, 8.09], [5.95, 7.73, 6.0], [9.28, 0.42, 4.54], [2.72, 2.07, 12.03], [7.51, 7.47, 3.49], [4.66, 6.58, 3.52], [10.26, 1.24, 0.12], [11.15, 5.73, 5.67], [11.87, 1.49, 3.3], [10.11, 8.19, 3.88], [10.38, 11.75, 2.23], [6.67, 4.41, 11.68], [1.75, 5.21, 6.69], [6.69, 0.14, 5.36], [9.64, 6.43, 8.15], [0.07, 2.96, 0.62], [4.94, 2.86, 10.57], [4.38, 4.47, 0.99], [8.55, 6.96, 5.86], [3.82, 10.91, 4.78], [6.41, 5.83, 7.79], [7.74, 0.81, 2.36], [11.67, 4.42, 2.89], [5.81, 10.3, 6.83], [4.35, 5.39, 5.95], [4.82, 3.96, 3.52], [0.53, 1.89, 10.14], [6.13, 1.03, 8.33], [8.4, 10.05, 2.89], [7.87, 8.58, 7.92], [1.45, 11.43, 10.44], [3.25, 3.07, 5.44], [9.86, 9.62, 9.15], [8.43, 1.85, 6.85], [0.84, 7.7, 5.59], [10.45, 8.8, 6.69], [2.69, 0.2, 2.5], [9.45, 2.64, 2.25], [2.15, 5.43, 4.04], [9.28, 5.19, 3.82], [5.93, 2.94, 6.25], [4.04, 0.77, 6.86], [1.75, 2.27, 7.65], [8.59, 11.3, 7.51], [4.76, 5.66, 10.18], [0.66, 3.31, 5.22], [2.44, 4.15, 9.92], [8.84, 1.14, 9.48], [8.6, 4.41, 6.66], [3.42, 6.79, 7.97], [2.26, 2.88, 2.59]], "Y": [[1.59, 5.73, 0.56], [7.74, 7.14, 10.42], [9.73, 4.07, 10.94], [1.77, 10.12, 7.53], [9.86, 6.5, 1.18], [11.8, 9.47, 0.44], [11.16, 3.66, 8.11], [5.88, 7.47, 0.88], [11.37, 0.29, 6.89], [3.18, 8.38, 10.91], [0.36, 10.39, 4.05], [2.85, 8.84, 2.39], [5.53, 11.01, 1.75], [0.46, 6.86, 9.23], [8.51, 10.78, 11.92]]}}, "density": {"method": "The volume that VASP's r²SCAN gave after the learned potential's quench.", "known_error": "Against 31 measured amorphous metals it was 3% high on average, and its root-mean-square error in a change was 9%.", "g_per_cm3": 14.0}, "resistivity": {"method": "Calculated by the Kubo–Greenwood formula, in r²SCAN without spin, by our plane-wave PAW DFT code, at 500 eV on a shifted 3×3×3 mesh. The formula's delta function is broadened to a half-width of 0.1 eV at 1/e of its height. The conductivity is averaged over the axes. The structure is VASP's relaxed one, with no thermal motion, so the temperature enters only by the Fermi function. Spin–orbit coupling, localisation beyond the cell, and a real sample's impurities, voids and surfaces are left out.", "known_error": "It narrowly missed our bar on 93 measured amorphous metals with under 40% of Mn, Fe and Co. It was about 10% low on average, and the root-mean-square error of the logarithm was 26% (32% among films), against 53% for one constant. By a split made afterwards, the 71 that are based on transition metals give 21% against 28%, with 83% of clearly different pairs in the right order, where our bar is 85%. All ten that measure over 300 µΩ cm came out at 0.4 to 0.7 of that. Only one of the 93 held nitrogen, and none was a boride or phosphide of an early transition metal.", "at_300_k_microohm_cm": 186.0, "at_other_broadenings_microohm_cm": {"0.05 eV": 205.0, "0.2 eV": 179.0, "0.4 eV": 179.0}, "notes_on_the_results": {"cautions": ["Among the checked alloys that were calculated at 100 to 200 µΩ cm, one constant did as well as this method (22%), so a small difference from another such alloy may not be real."]}}, "density_of_states": {"method": "Our sums over the same levels, in r²SCAN without spin, by our plane-wave PAW DFT code, each broadened by exp(−x²/s²) with s = 0.15 eV, and counting both spins.", "known_error": "It wasn't checked against measurements. A measured Sommerfeld coefficient is larger than the bare one, by the electrons' coupling to vibrations and spins.", "at_the_fermi_level_per_ev_and_atom": 0.64}, "notes_on_the_results": {"caution": ["Some or all of this alloy's cells have partly unmixed, into domains about as wide as a cell. So the values can depend on the cell's size, and needn't be a uniform glass's."]}, "run_times": ["r²SCAN ground state and Kubo–Greenwood sums in our DFT code (100 atoms): 288 s on 16 vCPUs (AMD EPYC)."]}